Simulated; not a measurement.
{"formula": "Sr6CaZr(BO3)6", "space_group": "R-3", "property": "point defect", "of": {"defect": "O vacancy", "site": ["O", "18f", 0.006, 0.264, 0.1906]}, "method": {"name": "r²SCAN supercell at one k-point, searched from several starting structures in PBEsol, corrected for its size, and set against HSE06's band edges", "program": "VASP 6.6.1, with our DFT code for the band edges and the permittivity, our DFT code for the search for higher spins, and pydefect 0.10.1 for the correction", "known_error": "Seven anion vacancies' levels were 0.6 eV from measured ones on average; formation energies were 0.5 eV off for Schottky and Frenkel pairs, nearly all in halides, and a like calculation of neutral oxygen vacancies was 0.8 eV off."}, "notes": ["Charges from +2 to −2 were calculated, in a supercell of 128 atoms whose images lie 12.3 Å apart. There, at one mean-value k-point, away from Γ, VASP relaxed twelve defect structures with PBEsol, and then, with r²SCAN, the best at each charge that the defect held. A relaxation stops, often at its first step in the second functional, once it is predicted to gain under 4 meV more in the first or 8 meV in the second, and that gain is counted. One that runs out of steps may have up to 50 meV left. The size correction (after Kumagai and Oba) uses a static permittivity of 11.7 to 12.0 by axis. Of three sites it is on the one that is lowest at a charge of +2, by 0.57 and 1.17 eV in PBEsol. Its other charges were started only there, and on another site its levels may differ.", "The remaining notes are on the crystal's structure and ground state.", "The gap in r²SCAN is typically 20 to 30% too narrow, by our tests."], "caution": "Some of these results are doubtful; see the notes after them.", "values": {"host_band_gap_eV": 6.08, "stable_charges": null, "transition_levels": [{"charges": "+2/0", "above_valence_band_eV": 3.85, "below_conduction_band_eV": 2.23}, {"charges": "0/-1", "above_valence_band_eV": 5.52, "below_conduction_band_eV": 0.56}], "formation_energy_with_fermi_level_at_valence_band_top_eV": {"+2": -5.49, "+1": -1.36, "0": 2.22, "-1": 7.74}, "formation_energy_with_fermi_level_in_mid_gap_eV": 0.59, "growth_for_these_energies": {"favours_the_defect": "most", "chemical_potentials_from_elements_at_0_K_eV": {"O": -4.38}, "in_equilibrium_with": ["solid Sr₃(BO₃)₂ from the Materials Project", "solid Sr₂Zr₇O₁₆ from the Materials Project", "solid ZrB₂ from the Materials Project", "solid Ca₃(BO₃)₂ from the Materials Project"]}, "opposite_growth": {"chemical_potentials_from_elements_at_0_K_eV": {"O": -1.1}, "in_equilibrium_with": ["O₂ gas at 1000 K and 1 bar"], "adds_to_formation_energy_eV": 3.28}, "unpaired_electrons": {"+2": 0, "0": 0, "-1": 1}, "capture_of_a_carrier": {"charge_before": 0, "captures": "hole", "zero_phonon_line_eV": 3.58, "relaxation_energy_eV": 1.45, "mean_phonon_energy_meV": 88, "huang_rhys_factor": 16.5, "classical_barrier_to_nonradiative_capture_eV": 0.79, "emission_peak_if_radiative_eV": 2.14, "emission_width_at_300_K_eV": 0.87}}, "structure": {"cell": {"a": 12.298, "c": 9.349}, "sites": [["Sr", "18f", 0.0365, 0.4664, 0.3133], ["Ca", "3a", 0, 0, 0], ["Zr", "3b", 0, 0, 0.5], ["B", "18f", 0.0598, 0.1968, 0.2371], ["O", "18f", 0.006, 0.264, 0.1906], ["O", "18f", 0.0353, 0.8673, 0.1531], ["O", "18f", 0.0449, 0.1601, 0.3819]], "relaxed_in": "r²SCAN", "starting_structure": "a calculated one from the Materials Cloud three-dimensional crystals database, as copied in the data set Massive Atomic Diversity"}, "ground_state": {"method": "r²SCAN", "program": "our DFT code", "energy_above_hull_meV_per_atom": 0, "magnetic_order": "none"}, "notes_on_the_results": {"notes": ["Aligned by the mean electrostatic potential, HSE06's valence-band top lies 0.84 eV below r²SCAN's, and its conduction-band bottom 0.39 eV above r²SCAN's, whose gap is 4.85 eV with the supercell's settings. Unless it is said below, a deep level stays put while those edges move, so its depth changes by that edge's shift.", "The level (+2/0) takes more than one electron at once (negative U), and there the charge +1 lies 0.27 eV higher.", "At a charge of +2, its nearest B (at first 1.36 Å away) moves about 0.6 Å outwards. At a charge of 0, its nearest B (at first 1.36 Å away) moves about 0.15 Å inwards. At a charge of −1, with one unpaired electron and 81% of the atoms' spin on one Zr, its nearest B (at first 1.36 Å away) moves about 0.2 Å inwards.", "Where a closed shell's last filled and first empty orbitals lay close in energy and were at least partly localised, our DFT code relaxed it in r²SCAN both without spin and as a triplet. For the charge of −2, where they lay 0.17 eV apart, the triplet was then relaxed in VASP too, and there it lies 0.28 eV higher than the closed shell once the spread carriers have moved with the band edges (0.51 eV lower before). So the spin at −2 is unsure in r²SCAN. No state with opposed spins and no net moment was sought.", "For the charge of −2 the higher spin is passed over only for how its spread carriers are counted. With the true, wider gap the defect might hold them otherwise than in r²SCAN, and that spin might then be the lower. So the energy at a charge of −2 turns on that, and isn't settled. That leaves the list of stable charges unsettled.", "At a charge of 0 the defect can capture a hole from the valence-band top, which frees 3.58 eV. The atoms then move, by 3.2 amu^½ Å in mass-weighted distance, and give 1.45 eV to phonons, so the emission peaks at 2.14 eV. Of that relaxation, 0.41 eV is the correction for the cell's size, mostly for the ions' polarisation beyond it. The motion and its forces are only those within the cell. By the forces that set off that motion, the phonons' mean energy is 88 meV, and so the Huang–Rhys factor is 17. That makes the band 0.84 eV wide at half its height in the cold, and 0.87 eV at 300 K. The two states' parabolas cross 0.79 eV up, which is the classical barrier to capture without light. Any error in HSE06's gap passes into these energies. This capture is at the level (+1/0), 3.58 eV above the valence-band top and 2.50 eV below the conduction-band bottom. That isn't among the levels above, since the state at a charge of +1 seems to miss being stable by 0.27 eV (which isn't settled) where it comes nearest. In that state, with one unpaired electron and 48% of the atoms' spin on one B, its nearest B (at first 1.36 Å away) moves about 0.05 Å outwards. Stiff modes rule the phonons' mean energy, so the Huang–Rhys factor is a lower bound. The hole is taken from its band's edge, though by this method it first traps itself in this crystal, by 1.06 eV, which would lower the zero-phonon line by as much. In our tests in GaN, this method's emission peaks were 0.15 to 0.9 eV too low.", "These numbers aren't settled, and are only for information. The charges that came out stable are +2, 0 and −1. With the Fermi level at the valence-band top, the formation energy came out at 13.98 eV at a charge of −2.", "O₂ is taken as no richer than at 1000 K and 1 bar, and all else is at 0 K. With the Fermi level less than 2.74 eV above the valence-band top its energy is below zero, so it would form until it had pushed the Fermi level back.", "By this method, the last electron at a charge of −1 is bound hardly more deeply, if at all, than one that traps itself in the perfect crystal, which gains 1.22 eV with its self-interaction avoided. So it may belong or pass to the host, and that charge may not be stable. HSE06 often makes so wide a gap too narrow, by a few tenths of an eV or, in the widest, by over 2 eV, so levels may lie further from one edge or both than is given, and one just inside the true gap may be missed. The edges' error also passes into the formation energies of charged states, and of those with a shallow or localised carrier."]}, "run_times": {"this_property": ["Our DFT code, r²SCAN single point (32 atoms, 3×3×3 k-mesh): 9 s on 4 vCPUs (Intel Xeon 6975P-C).", "Our DFT code, HSE06 single point with band energies (32 atoms, 3×3×3 k-mesh, bands at 1 k-point): 1.8 min on 16 vCPUs (AMD EPYC).", "Our DFT code, r²SCAN single point with band energies (32 atoms, 54 k-points, bands at 4 k-points): 10 s on 16 vCPUs (AMD EPYC).", "Our DFT code, r²SCAN DFPT Γ-point phonons, permittivity and Born charges with their ground state (32 atoms, 3×3×3 k-mesh, further k-points of its own for the field's response): 59 s on 16 vCPUs (AMD EPYC).", "pydefect, finite-size charge corrections, 18 runs: 2 to 5 s each on 4 vCPUs, summing to 42 s.", "Our DFT code, r²SCAN relaxation of a supercell's atoms, to compare its spins (127 atoms, 1 k-point, 2 steps): 2.8 min on 4 vCPUs (Intel Xeon).", "Our DFT code, r²SCAN relaxation of a supercell's atoms, to compare its spins (127 atoms, 1 k-point, spin-polarised, 12 steps): 26 min on 16 vCPUs (Intel Xeon).", "Its runs, timed or not, include those on the perfect crystal, and any on an element, but not those behind its hull of competing phases."]}}